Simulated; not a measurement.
{"formula": "Ti6CN", "space_group": "C2/m", "property": "plasma frequency and Fermi velocity", "method": {"name": "r²SCAN", "program": "The DFT code and BoltzTraP2 26.3.1", "known_error": "In our tests on 28 metals, its plasma frequencies missed the measured ones by 13% in the median and were mostly too high, most of all in the magnets Fe and FeSn, at 1.7 and 2.6 times the measured."}, "notes": ["BoltzTraP2 interpolated the bands from 1381 irreducible k-points. The sums over the Fermi surface are at 300 K, without spin–orbit coupling. The plasma frequency is Drude's, unscreened. All electrons are taken to have one mean free path λ, which isn't calculated. Correlations that make electrons heavier are left out."], "values": {"plasma_frequency_eV": 3.21, "rms_fermi_velocity_1e5_m_per_s": 2.92, "resistivity_times_mean_free_path_1e-16_ohm_m2": 14.6, "lowest_plasma_frequency_eV": 2.79, "highest_plasma_frequency_eV": 3.93, "resistivity_times_mean_free_path_along_best_axis_1e-16_ohm_m2": 9.95, "resistivity_times_mean_free_path_along_worst_axis_1e-16_ohm_m2": 19.8}, "structure": {"cell": {"a": 5.139, "b": 9.005, "c": 5.132, "beta": 106.57}, "sites": [["Ti", "4i", 0.251, 0, 0.7476], ["Ti", "8j", 0.2461, 0.3431, 0.7492], ["C", "2a", 0, 0, 0], ["N", "2d", 0, 0.5, 0.5]], "relaxed_in": "r²SCAN", "starting_structure": "a calculated one from the Alexandria database"}, "ground_state": {"method": "r²SCAN", "program": "dft", "energy_above_hull_meV_per_atom": 60, "magnetic_order": "none"}, "notes_on_the_results": {"notes": ["The plasma frequency is 3.93 eV along [101], 2.79 along [10−1] and 2.79 along b, with a root mean square of 3.21. On their own k-mesh, these sums have 0.66 states per eV and atom at the Fermi level.", "The resistivity times λ is 9.95 × 10⁻¹⁶ Ω m² along [101], 18.5 along b and 19.8 along [10−1], with a harmonic mean of 14.6."]}, "run_times": {"this_property": ["r²SCAN single point with band energies, 5 runs (8 atoms, 432 k-points): from 11 s (bands at 320 k-points) to 23 s (bands at 1,381 k-points) on 16 vCPUs (AMD EPYC), summing to 77 s.", "BoltzTraP2, band interpolation and Boltzmann transport, 3 runs (8 atoms, 6 bands): from 5 s (193 irreducible k-points) to 11 s (1,381 irreducible k-points) on 4 vCPUs (AMD EPYC), summing to 22 s.", "Together these used 22 vCPU-minutes."]}}